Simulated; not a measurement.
{"formula": "C24H44Cu2O10", "space_group": "P-1", "property": "orbital make-up of the electronic states", "method": {"name": "r²SCAN+rVV10, with Löwdin's projections of the states", "program": "our DFT code", "known_error": "In our tests on 61 crystals, our DFT code and VASP agreed within 0.05 eV on a centre and 1 point on a share nine times in ten, but another choice of orbitals often changes a share by 10 to 60% of itself, and typically moves a centre by 0.1 eV, or by 0.3 for an early metal's d and 0.7 for a metal's p."}, "notes": ["Our DFT code projects the states on free atoms' orbitals, made orthogonal by Löwdin's method, and our own script averages over energy, so counts and shares are approximate.", "A shell's centre is the mean energy of the middle 80% of its filled states, over all its element's atoms, and its marks are the means around their 10% and 90% points. Its count includes its share of the bonds, so a formally empty shell has one too.", "What a shell has below the lowest energy that is counted, as in the 2s bands of N, O and F, is left out, so its count can be short.", "Energies are from the valence-band top, and states are counted down to −12 eV. A shell may have gaps between its marks, so its centre is a mean and needn't be a level. Weight in a distant band can pull a mark far out, and the centre too.", "The shares of the highest filled and the lowest empty state are means over any states that are degenerate with them. Those within 0.3 eV can differ, since a flatter band nearby can outweigh that state.", "The rest of the states lies in shells that aren't named, such as most elements' outer s, or in no orbital, as between the atoms. Most metals' empty p shells aren't projected on, so their neighbours' counts and shares take in part of that weight.", "The remaining notes are on the crystal's structure and ground state.", "r²SCAN binds monovalent Cu in oxides too weakly against divalent Cu and the metal, by about 0.1 eV for each Cu atom in our test against measurement. So it makes Cu₂O unstable against CuO and Cu, though the real one is stable.", "Without a U, the gap in r²SCAN+rVV10 of a compound with moments on an open d shell can be several times too narrow.", "r²SCAN+rVV10 can choose the wrong magnetic order, or give one to a crystal that really has none."], "caution": "The crystal's structure or ground state is in some doubt; see the notes after the results.", "structure": {"cell": {"a": 8.854, "b": 9.036, "c": 10.226, "alpha": 87.71, "beta": 68.45, "gamma": 72.55}, "sites": [["Cu", "2i", 0.1215, 0.034, 0.0086], ["H", "2i", 0.0036, 0.4467, 0.5888], ["H", "2i", -0.0293, 0.4938, 0.1299], ["H", "2i", 0.0021, 0.2512, 0.6017], ["H", "2i", 0.0898, 0.9085, 0.5345], ["H", "2i", 0.146, 0.3127, 0.6536], ["H", "2i", 0.1195, 0.3678, 0.1932], ["H", "2i", 0.146, 0.6397, 0.6183], ["H", "2i", 0.1901, 0.4356, 0.0244], ["H", "2i", 0.3119, 0.6608, 0.2525], ["H", "2i", 0.235, 1.0153, 0.5124], ["H", "2i", 0.3139, 0.4642, 0.2643], ["H", "2i", 0.2943, 0.8486, 0.3976], ["H", "2i", 0.2752, 0.0607, 0.2283], ["H", "2i", 0.3237, 0.5571, 0.6669], ["H", "2i", 0.3546, 0.578, 0.4869], ["H", "2i", 0.3939, 0.5357, 0.0975], ["H", "2i", 0.4264, 0.126, 0.8113], ["H", "2i", 0.4427, 0.1481, 0.1572], ["H", "2i", 0.4444, 0.2638, 0.5436], ["H", "2i", 0.4609, 0.2915, 0.3672], ["H", "2i", 0.4968, 0.8985, 0.5766], ["H", "2i", 0.4674, 0.8124, 0.0913], ["C", "2i", 0.0176, 0.3471, 0.6521], ["C", "2i", 0.0821, 0.7505, 0.1156], ["C", "2i", 0.1174, 0.6072, 0.1979], ["C", "2i", 0.0977, 0.4687, 0.1324], ["C", "2i", 0.1878, 0.8681, 0.7555], ["C", "2i", 0.2239, 0.8987, 0.5065], ["C", "2i", 0.2952, 0.5653, 0.2031], ["C", "2i", 0.2787, 0.6323, 0.5938], ["C", "2i", 0.2965, 0.7943, 0.6049], ["C", "2i", 0.3895, 0.0599, 0.1377], ["C", "2i", 0.4776, 0.0985, 0.8946], ["C", "2i", 0.4831, 0.7841, 0.5657], ["O", "2i", 0.0345, 0.8679, 0.8034], ["O", "2i", 0.0452, 0.2235, 0.92], ["O", "2i", 0.1774, 0.8361, 0.094], ["O", "2i", 0.2568, 0.926, 0.8198], ["O", "2i", 0.3359, 0.0997, 0.0213]], "relaxed_in": "r²SCAN+rVV10", "starting_structure": "a measured one from the Crystallography Open Database"}, "values": {"filled_shells": {"Cu 3d": {"electrons_per_atom": 9.3, "centre_eV": -1.98, "lower_mark_eV": -4.4, "upper_mark_eV": -0.4}, "H 1s": {"electrons_per_atom": 0.6, "centre_eV": -4.74, "lower_mark_eV": -8.1, "upper_mark_eV": -2.8}, "C 2p": {"electrons_per_atom": 2.8, "centre_eV": -4.91, "lower_mark_eV": -7.9, "upper_mark_eV": -2.7}, "O 2p": {"electrons_per_atom": 4.6, "centre_eV": -4.13, "lower_mark_eV": -7.8, "upper_mark_eV": -1.1}}, "shares_within_0.3_eV_of_the_valence_band_top_percent": {"Cu 3d": 52, "O 2p": 38, "C 2p": 5, "H 1s": 2, "the rest": 4}, "shares_within_0.3_eV_of_the_conduction_band_bottom_percent": {"Cu 3d": 60, "O 2p": 30, "C 2p": 4, "H 1s": 1, "the rest": 5}, "shares_of_the_highest_filled_state_percent": {"Cu 3d": 70, "O 2p": 22, "C 2p": 2, "H 1s": 1, "the rest": 4}, "shares_of_the_lowest_empty_state_percent": {"Cu 3d": 60, "O 2p": 30, "C 2p": 4, "H 1s": 1, "the rest": 5}}, "ground_state": {"method": "r²SCAN+rVV10", "program": "our DFT code", "energy_above_hull_meV_per_atom": 121, "magnetic_order": "antiferromagnetic"}, "notes_on_the_results": {"notes": ["The remaining notes are on the crystal's structure and ground state.", "The crystal's relaxation moved far from the starting structure.", "Its volume ends 10% smaller and its cell's b ends 6% shorter than in the measured structure from which it began. The calculation leaves out thermal and zero-point expansion."]}, "run_times": {"this_property": ["Our DFT code, r²SCAN+rVV10 single point with density of states (80 atoms, 36 k-points, 294-point k-mesh for the density of states, spin-polarised): 15 min on 16 vCPUs (AMD EPYC)."]}}